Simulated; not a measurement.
{"formula": "Li2PtH2", "space_group": "Immm", "property": "relaxed structure and formation energy", "method": {"name": "r²SCAN", "program": "our DFT code", "known_error": "On compounds other than oxides and halides in our tests, it missed measured formation enthalpies by 0.06 eV per atom and volumes by 1.6% on average. Its competing phases and elements may have used any of our builds. Put on one zero, their energies agreed within 0.13 meV per atom in nine of ten, but about one magnetic run in fifty ended in another state."}, "notes": ["A learned potential took the relaxation's first steps, and DFT finished it. No distortion of lower symmetry was looked for, except any that an order of spins or orbitals brings, so the crystal may be unstable against one.", "The values with spin–orbit coupling rest on a further run, with no atom moved. All the others leave it out. In our tests on six compounds, our DFT code and VASP differed by 0.01 eV per atom on average in the coupling's effect on the formation energy.", "The hull is built from a list of measured and predicted phases of these elements, in the same method. Most of those were relaxed by a learned potential and then loosely by DFT, which in a few left the potential's cell as it was.", "In our tests the cohesive energies of 22 transition metals missed by 0.4 eV per atom on average, and a compound carries its elements' errors in proportion.", "The states at the Fermi level are averaged over about 0.1 eV.", "The formation energy leaves out zero-point energy, which matters with so much hydrogen.", "The formation energy is relative to bcc Li, fcc Pt and H₂ molecules."], "values": {"formation_energy_eV_per_atom": -0.55, "energy_above_hull_meV_per_atom": 0, "cohesive_energy_eV_per_atom": 3.25, "band_gap_eV": 0.0, "states_at_fermi_level_per_eV_per_atom": 0.07, "unenhanced_sommerfeld_coefficient_mJ_per_K2_per_mol_of_atoms": 0.16, "density_g_per_cm3": 7.12, "volume_Å3_per_atom": 9.84, "magnetic_order": "none", "formation_energy_with_spin_orbit_eV_per_atom": -0.536, "band_gap_with_spin_orbit_eV": 0.0, "states_at_fermi_level_with_spin_orbit_per_eV_per_atom": 0.07, "dimensions_of_bonding": 3, "is_polar": false, "nearest_neighbours_Å": {"Pt–H": 1.65, "Li–H": 1.99}, "neighbours": {"Li": "5 H (1 at 1.99 and 4 at 2.23 Å)", "Pt": "2 H at 1.65 Å (180° apart), 8 Li at 2.61 Å and 2 Pt at 3.02 Å", "H": "1 Pt at 1.65 Å and 5 Li (1 at 1.99 and 4 at 2.23 Å)"}, "shortest_distances_of_other_pairs_Å": {"Li–Li": 2.78}, "lowest_mixture_of_other_formulas": [{"formula": "Li2PtH4", "space_group": "P4/mmm", "share_of_atoms": 0.467, "formation_energy_eV_per_atom": -0.488, "structure_is_from": "our own calculations"}, {"formula": "LiH", "space_group": "Fm-3m", "share_of_atoms": 0.267, "formation_energy_eV_per_atom": -0.468, "structure_is_from": "the Materials Project"}, {"formula": "LiPt", "space_group": "P-6m2", "share_of_atoms": 0.267, "formation_energy_eV_per_atom": -0.641, "structure_is_from": "the Materials Project"}], "energy_above_that_mixture_meV_per_atom": -27}, "structure": {"cell": {"a": 3.02, "b": 3.241, "c": 10.052}, "sites": [["Li", "4i", 0, 0, 0.3619], ["Pt", "2a", 0, 0, 0], ["H", "4i", 0, 0, 0.1641]], "relaxed_in": "r²SCAN", "before_relaxation": {"source": "a calculated one from the Materials Project", "space_group": "Immm", "cell": {"a": 3.021, "b": 3.228, "c": 10.024}, "sites": [["Li", "4i", 0, 0, 0.3617], ["Pt", "2a", 0, 0, 0], ["H", "4i", 0, 0, 0.1647]]}}, "notes_on_the_results": {"notes": ["Through its 5 H, Li shares edges with 8 Li, and corners with 4 Li (Li–H–Li 167°). That count leaves out Pt.", "No other structure of this formula was found to lie lower.", "The relaxed crystal is itself among the listed phases, one from the Materials Project, and the Materials Project or the COD lists a sample in its space group.", "No moments survive from a start with parallel spins.", "Its electrons could fill whole bands, but these overlap the next by at least 1.34 eV."]}, "run_times": {"relaxation_and_ground_state": ["Our DFT code, r²SCAN single point, 3 runs (5 atoms): from 6 s (200 k-points, spin-polarised) to 6 s (720 k-points, light settings) on 4 vCPUs (AMD EPYC), summing to 18 s.", "Our DFT code, r²SCAN relaxation (5 atoms, 768 k-points, 8 steps): 11 s on 4 vCPUs (AMD EPYC).", "Our DFT code, r²SCAN relaxation (5 atoms, 1,875 k-points, 9 steps): 11 s on 16 vCPUs (AMD EPYC).", "Our DFT code, r²SCAN single point with band energies (5 atoms, 972 k-points, bands at 692 k-points): 14 s on 4 vCPUs (AMD EPYC).", "Our DFT code, r²SCAN single point with density of states (5 atoms, 405 k-points, 3,240-point k-mesh for the density of states): 7 s on 4 vCPUs (AMD EPYC).", "Our DFT code, r²SCAN+SOC single point with density of states (5 atoms, 405 k-points, 3,240-point k-mesh for the density of states): 8 s on 16 vCPUs (AMD EPYC).", "Together these used 8.4 vCPU-minutes."]}}